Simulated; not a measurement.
{"step": "H2* + Cl* → HCl* + H*", "covered_by": "Cl*, 8 in the cell, or 6.9 a nm²", "face": "NiSi(111)", "about": "Part of a network of reactions for the thermal atomic layer deposition of NiSi on itself. The slab was cut from the crystal at rev-vdW-DF2's lattice (a = 5.156, b = 3.364, c = 5.600 Å), and is 8.2 Å thick, with its lowest 57% of atoms held and Ni and Si outermost. In rev-vdW-DF2 it had the lowest surface energy, by only 1 to 3%, of 39 endings of 9 low-index faces that aren't polar, each in its smallest cell, at chemical potentials midway between those of the film's equilibria with its two neighbouring solids. In rev-vdW-DF2's tests of this slab with Cl, CO and an adatom, a finer k-mesh than the energies' moved an energy of adsorption by up to 0.01 eV (0.8%), a wider cell (where the site was the same) by 0.009 eV (0.7%), and more held layers by 0.03 eV (2.3%), where the percentages are of those energies' mean size.", "method": "Plane-wave PAW DFT in our DFT code. rev-vdW-DF2 made the structures and vibrations, from starts that learned potentials proposed, and r²SCAN+rVV10, optB88-vdW and RPBE are single points on those structures. optB88-vdW is close kin to rev-vdW-DF2, so their agreement shows little. RPBE has no dispersion, so it binds large fragments too weakly, to the slab and to each other. A star marks what is adsorbed. Energies are electronic, with no zero-point energy unless they say so. PET-MAD ran with D3 dispersion. The slab is Ni42Si48, with its lowest 51 atoms held, in a cell of 1.16 nm² by 25 Å, with a dipole correction. Its k-mesh is 2×2 shifted for structures and 3×3 shifted for energies, which are extrapolated from a Gaussian smearing of 0.2 eV. Each energy had a search for lower electronic states. rev-vdW-DF2's also tested for a magnet, and the other methods have spin only where it found one. In a bond or a structure the slab's atoms are marked (s) and the layer's (l), and z is from the slab's highest atom under the layer alone. Atoms count as bonded within 1.22 times the sum of their covalent radii plus 0.1 Å, and hollows of different stacking aren't told apart. Wavenumbers are with the slab held still, so by the reduced mass the stretch of a bond to one of its atoms is too low, by up to about half where that atom is much the lighter. The layer is held still too, so the stretch of a heavy atom's bond to one of its light atoms can be several times too low. The layer's copies are spectators, and whatever the equation names is added to them. Every structure has that same count, which stay whole on the slab but are arranged anew, and its energy is taken against the layer alone, as its own search arranged it, which needn't be the lowest way. What is added can squeeze the spectators into the rest of a small cell, which can cost more than on a wide face at this coverage. Only a metal atom that is added, bare or in a complex, may bond to spectators, and not if one of its ligands is their like. Any other bond to one counts as another species, and so as another step. Whether such a layer would form, or last at a process's temperature, isn't tested here. Each reactant and product is at its lowest found, in a cell of its own with the whole layer. But H2* was sought by landing the free molecule, so a lower form may lie behind a barrier. A path may pass through such a form, and the values still count from the given one.", "the_layer_alone_in_rev-vdW-DF2": {"copies_by_their_bonds": {"Cl to 1 Si": 6, "Cl to 1 Ni and 1 Si": 2}}, "search": "The learned potential PET-MAD began 18 scans and 40 guesses with the bonds half made, tried tops in 64 further arrangements of the spectators, and refined the lowest. DFT tried 3 of its lowest paths, and a lower one may exist. Moves between sites, of the spectators too, are taken to be faster than the step.", "known_errors": ["Against 15 barriers of small molecules on Ru, Rh, Ir and NiAl, derived from measurements (three are those of functionals that match molecular beams, one of them RPBE), the mean absolute error was 0.41 eV (46% of the mean size) in rev-vdW-DF2, 0.50 (55%) in r²SCAN+rVV10, 0.35 (39%) in optB88-vdW and 0.16 (18%) in RPBE. On average rev-vdW-DF2 put the 7 from the gas 0.56 eV (77%) too low, the 5 splittings on the surface 0.29 eV (31%) too low and the 3 recombinations 0.28 eV (22%) too high. In rev-vdW-DF2, 29 differences between them of over 0.2 eV (0.87 on average) were 58% off, and 86% had the right sign. So rev-vdW-DF2 missed our pass mark (0.2 eV and 25%, with differences under 50% off and 85% right in sign). RPBE met it. Trends between faces are barely tested. No measured case had a halogen, a precursor or a large ligand, or was on Mo or a silicide.", "That check is of clean faces. Among spectators only two values were checked, water's binding among O on Ru and CO's barrier to burning among O on Rh (with 0.44 of a layer, against the measured 0.5), and the mean absolute error was 0.18 eV (20% of the mean size) in rev-vdW-DF2, 0.33 (37%) in r²SCAN+rVV10, 0.18 (21%) in optB88-vdW and 0.27 (30%) in RPBE. These are too few for a pass.", "A lower arrangement may exist. A fragment that is no step's reactant has seldom had such a start.", "Of 161 random states and tops on covered faces, a search twice as long from another seed found one lower by over 0.1 eV for 29 (18%), by 1.12 eV at most, and only a higher one for 25. It found one for 1 of the 2 that had none.", "In 14 random cases with no spin in the narrower cells, VASP's r²SCAN+rVV10 gave the saddles' heights over their two ends within 0.008 eV of this program's on average (1.0% of their mean size), and 0.04 eV at worst."], "outcome": "The top is a saddle that was converged on DFT's forces, with a negative curvature along its mode. DFT relaxations from its two sides gave the structures before and after it. Those could stop at 0.05 eV/Å, so either may be a shelf and no true minimum.", "top_above_the_reactants_eV": {"covered": {"rev-vdW-DF2": 0.93, "r²SCAN+rVV10": 0.94, "optB88-vdW": 1.01, "RPBE": 1.13, "range": "0.20 eV, 20% of their mean size (0.08 eV without RPBE)"}, "clean": {"rev-vdW-DF2": 1.21, "r²SCAN+rVV10": 1.2, "optB88-vdW": 1.28, "RPBE": 1.31}}, "top_above_the_products_eV": {"covered": {"rev-vdW-DF2": 0.38, "r²SCAN+rVV10": 0.42, "optB88-vdW": 0.43, "RPBE": 0.69, "range": "0.31 eV, 65% of their mean size (0.05 eV without RPBE)"}, "clean": {"rev-vdW-DF2": 0.47, "r²SCAN+rVV10": 0.48, "optB88-vdW": 0.5, "RPBE": 0.57}}, "reaction_energy_eV": {"covered": {"rev-vdW-DF2": 0.55, "r²SCAN+rVV10": 0.52, "optB88-vdW": 0.57, "RPBE": 0.43, "range": "0.14 eV, 27% of their mean size (0.05 eV without RPBE)", "signs": "agree"}, "clean": {"rev-vdW-DF2": 0.74, "r²SCAN+rVV10": 0.73, "optB88-vdW": 0.78, "RPBE": 0.74}}, "rise_of_the_top_from_the_clean_face_eV": {"rev-vdW-DF2": 0.55, "r²SCAN+rVV10": 0.62, "optB88-vdW": 0.55, "RPBE": 0.87, "range": "0.32 eV, 49% of their mean size (0.07 eV without RPBE)", "signs": "agree"}, "rates": {"about": "By transition-state theory, at kT/h over the highest in free energy of the top and the two sides, with no tunnelling, diffusion or count of equivalent paths. Where two fragments meet, a constant is per site, and is to be multiplied by both coverages. The adsorbate's atoms vibrate harmonically on a rigid slab, with imaginary modes and those under 50 cm⁻¹ raised to that, which understates the entropy of what is loosely bound. They leave out the layer's own vibrations and the entropy of its arrangements.", "°C": [200, 300, 400], "forward": {"rev-vdW-DF2_zero_point_change_to_the_top_eV": 0.01, "rev-vdW-DF2_prefactor_over_the_top_at_300_°C_per_s": "2.1e+10", "log10_rate_constant_per_s": {"rev-vdW-DF2": [0.4, 2.0, 3.1], "r²SCAN+rVV10": [0.3, 1.9, 3.0], "optB88-vdW": [-0.4, 1.3, 2.5], "RPBE": [-1.7, 0.3, 1.6], "range": [2.1, 1.7, 1.5], "range_without_RPBE": [0.8, 0.7, 0.6]}}, "backward": {"rev-vdW-DF2_zero_point_change_to_the_top_eV": -0.06, "rev-vdW-DF2_prefactor_over_the_top_at_300_°C_per_s": "2.6e+11", "log10_rate_constant_per_s": {"rev-vdW-DF2": [8.0, 8.6, 9.0], "r²SCAN+rVV10": [7.6, 8.2, 8.6], "optB88-vdW": [7.4, 8.1, 8.6], "RPBE": [4.7, 5.8, 6.6], "range": [3.3, 2.8, 2.4], "range_without_RPBE": [0.6, 0.5, 0.4]}}}, "in_rev-vdW-DF2": {"apart": {"H2*": "it lies clear of the slab", "Cl*": "Cl to 1 Si", "HCl*": "it lies clear of the slab", "H*": "H to 1 Si"}, "along_the_path": {"before": {"eV_against_the_top_on_the_structures_mesh": -0.91, "parting_H1–H2_Å": 0.75, "forming_H1–Cl3_Å": 3.11, "bonded": "Cl to 1 Ni and 1 Si"}, "top": {"eV_against_the_top_on_the_structures_mesh": 0.0, "parting_H1–H2_Å": 1.01, "forming_H1–Cl3_Å": 1.55, "bonded": "H to 1 Si; Cl to 1 Ni"}, "after": {"eV_against_the_top_on_the_structures_mesh": -0.19, "parting_H1–H2_Å": 1.98, "forming_H1–Cl3_Å": 1.3, "bonded": "H to 1 Si"}}, "at_the_top": {"bonds_to_the_slab_Å": {"H2–Si(s)": [1.65], "Cl3–Ni(s)": [2.4]}, "own_bonds_Å": {"H1–Cl3": 1.55}, "bader_charge_e": -0.53, "bader_charges_e": {"H1": 0.3, "H2": -0.45, "Cl3": -0.38}, "work_function_eV": {"the_layer_alone": 5.57, "with_it": 5.59}, "wavenumbers_cm-1": "459i 107 154 238 501 840 895 1421 1532", "to_the_nearest_spectators_Å": ["H2–Cl(l) 2.70", "Cl3–Cl(l) 3.29", "Cl3–Cl(l) 3.44"], "structure_Å": "H1 0.00 0.00 1.69; H2 0.54 0.71 1.20; Cl3 -1.00 -1.12 2.07; Si(s) 0.23 0.83 -0.42; Ni(s) -1.66 -0.70 -0.20; Cl(l) 2.91 1.70 2.02; Cl(l) -2.50 1.80 2.07; Cl(l) -4.42 -1.45 1.93"}}, "run_times": ["a search for a fragment's layers with the learned potential PET-MAD (106 atoms): 2,197 s on 16 vCPUs (AMD EPYC).", "anneals by molecular dynamics, and relaxations with a learned potential, and not DFT (98 atoms): 112 s on one shared H100.", "relaxations with a learned potential, and not DFT (98 atoms): 1 s on one shared H100.", "rev-vdW-DF2 relaxation of a slab in our DFT code, 5 runs (98 atoms): 66 to 90 s each on 16 vCPUs (AMD EPYC).", "rev-vdW-DF2 single point on a slab in our DFT code, with a search for lower electronic states, 3 runs (98 to 101 atoms): 60 to 374 s each on 16 vCPUs (AMD EPYC, Intel Xeon).", "a search for a fragment's poses with the learned potential PET-MAD (92 atoms): 109 s on 16 vCPUs (AMD EPYC).", "a search for a step's saddles with the learned potential PET-MAD, 2 runs (93 to 101 atoms): 1,877 to 2,326 s each on 16 vCPUs (AMD EPYC).", "a search for a fragment's poses among spectators with the learned potential PET-MAD (100 atoms): 299 s on 16 vCPUs (AMD EPYC).", "rev-vdW-DF2 search for a saddle and its ends in our DFT code, with the learned potential PET-MAD choosing the steps (101 atoms): 1,754 s on 16 vCPUs (Intel Xeon).", "r²SCAN+rVV10 single point on a slab in our DFT code, with a search for lower electronic states, 2 runs (98 to 101 atoms): 182 to 278 s each on 16 vCPUs (AMD EPYC, Intel Xeon).", "optB88-vdW single point on a slab in our DFT code, with a search for lower electronic states, 2 runs (98 to 101 atoms): 56 to 86 s each on 16 vCPUs (AMD EPYC).", "RPBE single point on a slab in our DFT code, with a search for lower electronic states, 2 runs (98 to 101 atoms): 53 to 76 s each on 16 vCPUs (AMD EPYC).", "rev-vdW-DF2 force constants of an adsorbate by finite differences in our DFT code (101 atoms): 355 s on 16 vCPUs (Intel Xeon)."]}